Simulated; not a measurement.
{"formula": "Cu2MgSnTe4", "space_group": "I-42m", "property": "point defect", "of": {"defect": "interstitial H"}, "method": {"name": "r²SCAN+rVV10 supercell at one k-point, searched from several starting structures in PBEsol, corrected for its size, and set against HSE06's band edges", "program": "VASP 6.6.1, with our DFT code for the band edges and the permittivity, and pydefect 0.10.1 for the correction", "known_error": "Hydrogen's levels were 0.07 eV from measured ones on average in eight semiconductors; formation energies were 0.5 eV off for Schottky and Frenkel pairs, nearly all in halides, and a like calculation of neutral oxygen vacancies was 0.8 eV off."}, "notes": ["Charges from +1 to −1 were calculated, in a supercell of 48 atoms whose images lie 11.6 Å apart. There, at one mean-value k-point, away from Γ, VASP relaxed twelve defect structures with PBEsol, and then, with r²SCAN+rVV10, the best at each charge that the defect held. A relaxation stops, often at its first step in the second functional, once it is predicted to gain under 4 meV more in the first or 8 meV in the second, and that gain is counted. One that runs out of steps may have up to 50 meV left. The size correction (after Kumagai and Oba) uses a static permittivity of 11.1 to 12.1 by axis, from our DFT code's perturbation theory with r²SCAN. That functional gives this crystal a direct gap of only 0.41 eV, so the permittivity is a rough one, from a coarse k-mesh that avoids the points of high symmetry.", "H₂ is taken as no richer than at 1000 K and 1 bar, and all else is at 0 K.", "Only its likeliest places were calculated, so a lower one may have been missed. Only the nearest neighbours are listed, so longer bonds may be left out.", "The remaining notes are on the crystal's structure and ground state.", "The ground state's two gaps alone don't show whether spin–orbit coupling has inverted the bands.", "r²SCAN+rVV10 puts Cu's and Ag's filled d levels too high, so such a compound's gap is typically 0.6 to 1.1 eV too narrow, and can close.", "With spin–orbit coupling a gap in r²SCAN+rVV10 is usually too narrow, unless the bands are inverted, so it needn't be nearer the real one than the gap without."], "structure": {"cell": {"a": 6.197, "c": 12.299}, "sites": [["Cu", "4d", 0, 0.5, 0.25], ["Mg", "2a", 0, 0, 0], ["Sn", "2b", 0, 0, 0.5], ["Te", "8i", 0.2497, 0.2497, 0.1405]], "relaxed_in": "r²SCAN+rVV10", "starting_structure": "a calculated one from the Open Quantum Materials Database"}, "values": {"host_band_gap_eV": 0.93, "stable_charges": [1, -1], "transition_levels": [{"charges": "+1/-1", "above_valence_band_eV": 0.56, "below_conduction_band_eV": 0.37}], "formation_energy_with_fermi_level_at_valence_band_top_eV": {"+1": 1.28, "-1": 2.4}, "formation_energy_with_fermi_level_in_mid_gap_eV": 1.75, "growth_for_these_energies": {"favours_the_defect": "most", "chemical_potentials_from_elements_at_0_K_eV": {"H": -0.71}, "in_equilibrium_with": ["H₂ gas at 1000 K and 1 bar"]}}, "ground_state": {"method": "r²SCAN+rVV10", "program": "our DFT code", "energy_above_hull_meV_per_atom": 28, "magnetic_order": "none"}, "notes_on_the_results": {"notes": ["Aligned by the mean electrostatic potential, HSE06's valence-band top lies 0.43 eV below r²SCAN+rVV10's, and its conduction-band bottom 0.10 eV above r²SCAN+rVV10's, whose gap is 0.40 eV with the supercell's settings. These values leave out spin–orbit coupling, which narrows the ground state's gap by 0.16 eV. Unless it is said below, a deep level stays put while those edges move, so its depth changes by that edge's shift.", "The level (+1/−1) takes more than one electron at once (negative U), and there the charge 0 lies 0.34 eV higher by a hydrogen-like estimate.", "At a charge of +1, it has 1 Cu at 1.72 Å and 1 Te at 1.77 Å. At a charge of −1, it has 1 Sn at 1.85 Å and 1 Mg at 2.09 Å."]}, "run_times": {"this_property": ["Our DFT code, r²SCAN single point, 2 runs (8 atoms): 11 s (144 k-points) and 16 s (36 k-points) on 4 vCPUs (AMD EPYC).", "Our DFT code, r²SCAN single point with band energies, 3 runs (8 atoms): from 10 s (75 k-points, bands at 4 k-points) to 23 s (5×5×5 k-mesh, bands at 61 k-points) on 4 vCPUs (AMD EPYC), summing to 47 s.", "Our DFT code, HSE06 single point with band energies (8 atoms, 75 k-points, bands at 2 k-points): 76 s on 16 vCPUs (AMD EPYC).", "Our DFT code, HSE06 single point (8 atoms, 75 k-points): 31 s on 16 vCPUs (AMD EPYC).", "Our DFT code, r²SCAN DFPT permittivity and Born charges with their ground state (8 atoms, 32 k-points): 6.8 min on 4 vCPUs (AMD EPYC).", "Our DFT code, r²SCAN DFPT Γ-point phonons with their ground state (8 atoms, 32 k-points): 30 min on 4 vCPUs (AMD EPYC).", "pydefect, finite-size charge corrections, 12 runs: 2 to 4 s each on 4 vCPUs (AMD EPYC), summing to 35 s.", "Its runs, timed or not, include those on the perfect crystal, and any on an element, but not those behind its hull of competing phases."]}}